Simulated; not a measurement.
{"conductor": "TaP (TaAs type)", "space_group": "I4_1md (109)", "shape": "a free-standing (001) film whose faces are the two unlike sides of one cut, with the upper ending in Ta", "atoms_in_the_bare_cut's_repeat": "Ta6P6", "nominal_thickness_nm_at_r²SCAN's_lattice": 1.71, "series": ["The (001) films of TaP (TaAs type) whose faces are the two unlike sides of one cut, with the upper ending in Ta", "Conductors' bare films of about 1.8 nm in thickness"], "about": "The ballistic conductance counts the channels that are open along the current, with the atoms at rest. It's the most that this perfect periodic structure could pass, with ideal contacts, and isn't a resistivity: a real line conducts far less once it's longer than a mean free path, and roughness can scatter its surface's states most.", "method": "Plane-wave PAW DFT in VASP, in r²SCAN, PBEsol, RPBE and PBEsol+SOC, at 450 eV, with the datasets P and Ta_pv, about 15 Å of vacuum and no dipole correction. The structure is r²SCAN's, and in PBEsol and RPBE it's scaled evenly to that method's own bulk volume, without being relaxed again. PBEsol+SOC adds spin–orbit coupling to PBEsol's converged potential, without further self-consistency. The self-consistent run, which gives the work function, has a Gaussian smearing of 0.06 eV, and k-points that span 60 Å or more. In its fixed potential we took the bands and their slopes at 324 k-points in r²SCAN. Our own script then continued each level linearly across its cell of that mesh, found the chemical potential at 300 K, and averaged the number of open channels over the electrons' energies. The bulk's values are calculated likewise, along the same direction, with our tests' finer mesh and shorter step, which may still leave them a few per cent too high. The nominal thickness is that of a layer that holds the conductor's atoms at the bulk's mean volume for an atom. The excess energy is at 0 K, over as much of the bulk crystal as its atoms make. 1 fΩ m² is 10⁻¹⁵ Ω m², and one quantum is 77.5 µS.", "structure_found_by": "It's a flat cut through the crystal. It keeps r²SCAN's bulk lattice along its plane, in the shortest repeat. PBEsol relaxed all its atoms, both as cut and from a shaken start with no symmetry. The shaken one ended no lower, to within 5 meV, so r²SCAN then relaxed the other. Longer repeats and other packings weren't searched, so it needn't be the lowest form, and a real film might reconstruct or break up. r²SCAN's relaxation has 0.1 eV of smearing, and k-points that span 40 Å or more. With those it also tried a start with parallel moments and one with mixed signs. The cell is 0.053 eV lower with moments, so it was relaxed again with them, and the other methods start from those. Each method's final run also started from larger moments, whose state is taken, with no further relaxation, if it's over 3 meV lower. Another magnetic order may be lower still.", "tests": "Our sums gave free electrons' exact conductance within 1% in one, two and three dimensions, but they can miscount at a node or a small gap, usually upwards, unless the mesh there is very fine. Several metals' bulk conductances are within about 1% of those that a second code, our DFT code, gave by another method, and CoSi's and CuAl2's within 3%. A finer mesh moved most tested bulks' by at most about 1%. In seven films, of Cu, Ru, Mo, NiAl, MoP, CoSi and NbAs, a cutoff of 600 eV, 5 Å more vacuum, denser k-points or a finer mesh for the bands moved r²SCAN's conductance by at most 1.1%, its excess energy by 0.4% and its work function by 0.03 eV (0.7%). ", "lab_check": "The conductance hasn't been checked against measurements. The work functions missed our check, on 24 clean faces of ten elements, in films of 1.5 nm or more, against Derry, Kern and Worth's recommended values (as arXiv:1902.07811 quotes them). On average r²SCAN's were 0.28 eV (5.9%) off, PBEsol's 0.20 eV (4.2%) and RPBE's 0.41 eV (8.7%), mostly too low, where our mark was 5%. Their changes between faces were 38 to 43% off, against a mark of 35%, though about 89% had the right sign.", "doubts": ["Some of these results are doubtful; see the notes after them."], "results": {"r²SCAN": {"ballistic_conductance_along": {"[100]": {"in_quanta_of_2e2_over_h_per_nm_of_width": 7.19, "per_area_of_the_cross_section_per_fOhm_m2": 0.326, "the_bulk's_per_fOhm_m2": 0.0484, "over_the_bulk's": 6.74, "quanta_with_the_chemical_potential_shifted_by_eV": {"-0.2": 9.55, "-0.1": 8.17, "+0.1": 5.92, "+0.2": 5.26}, "percent_in_the_up_spin": 45, "conductivity_over_the_bulk's_if_all_states_had_one_lifetime": 4.94}, "[010]": {"in_quanta_of_2e2_over_h_per_nm_of_width": 6.41, "per_area_of_the_cross_section_per_fOhm_m2": 0.29, "the_bulk's_per_fOhm_m2": 0.0484, "over_the_bulk's": 6.0, "quanta_with_the_chemical_potential_shifted_by_eV": {"-0.2": 8.67, "-0.1": 7.61, "+0.1": 4.91, "+0.2": 3.93}, "percent_in_the_up_spin": 48, "conductivity_over_the_bulk's_if_all_states_had_one_lifetime": 3.98}}, "density_of_states_at_the_chemical_potential_per_eV_and_atom_of_the_conductor": 0.345, "the_bulk's_density_of_states": 0.0328, "mean_of_the_two_faces'_work_functions_eV": 4.76, "excess_energy_eV_per_atom": 0.298, "excess_energy_per_nominal_surface_J_m2": 2.59, "moments_in_the_atoms'_spheres_muB": {"least": -0.03, "most": 0.67, "sum": 0.7}}, "PBEsol": {"lengths_scaled_by": 0.994, "ballistic_conductance_along": {"[100]": {"in_quanta_of_2e2_over_h_per_nm_of_width": 11.3, "per_area_of_the_cross_section_per_fOhm_m2": 0.516, "the_bulk's_per_fOhm_m2": 0.0482, "over_the_bulk's": 10.7, "quanta_with_the_chemical_potential_shifted_by_eV": {"-0.2": 12.1, "-0.1": 12.7, "+0.1": 9.2, "+0.2": 7.41}, "conductivity_over_the_bulk's_if_all_states_had_one_lifetime": 7.45}, "[010]": {"in_quanta_of_2e2_over_h_per_nm_of_width": 8.72, "per_area_of_the_cross_section_per_fOhm_m2": 0.398, "the_bulk's_per_fOhm_m2": 0.0482, "over_the_bulk's": 8.25, "quanta_with_the_chemical_potential_shifted_by_eV": {"-0.2": 10.3, "-0.1": 9.96, "+0.1": 7.18, "+0.2": 5.83}, "conductivity_over_the_bulk's_if_all_states_had_one_lifetime": 5.08}}, "density_of_states_at_the_chemical_potential_per_eV_and_atom_of_the_conductor": 0.48, "the_bulk's_density_of_states": 0.0335, "mean_of_the_two_faces'_work_functions_eV": 4.93, "excess_energy_eV_per_atom": 0.313, "excess_energy_per_nominal_surface_J_m2": 2.75, "moments_in_the_atoms'_spheres_muB": "none"}, "RPBE": {"lengths_scaled_by": 1.0073, "ballistic_conductance_along": {"[100]": {"in_quanta_of_2e2_over_h_per_nm_of_width": 8.05, "per_area_of_the_cross_section_per_fOhm_m2": 0.362, "the_bulk's_per_fOhm_m2": 0.0478, "over_the_bulk's": 7.58, "quanta_with_the_chemical_potential_shifted_by_eV": {"-0.2": 11.1, "-0.1": 9.88, "+0.1": 7.15, "+0.2": 6.2}, "percent_in_the_up_spin": 50, "conductivity_over_the_bulk's_if_all_states_had_one_lifetime": 5.64}, "[010]": {"in_quanta_of_2e2_over_h_per_nm_of_width": 7.57, "per_area_of_the_cross_section_per_fOhm_m2": 0.341, "the_bulk's_per_fOhm_m2": 0.0478, "over_the_bulk's": 7.13, "quanta_with_the_chemical_potential_shifted_by_eV": {"-0.2": 8.84, "-0.1": 8.78, "+0.1": 6.16, "+0.2": 4.26}, "percent_in_the_up_spin": 53, "conductivity_over_the_bulk's_if_all_states_had_one_lifetime": 4.78}}, "density_of_states_at_the_chemical_potential_per_eV_and_atom_of_the_conductor": 0.377, "the_bulk's_density_of_states": 0.036, "mean_of_the_two_faces'_work_functions_eV": 4.59, "excess_energy_eV_per_atom": 0.265, "excess_energy_per_nominal_surface_J_m2": 2.27, "moments_in_the_atoms'_spheres_muB": {"least": -0.02, "most": 0.49, "sum": 0.49}}, "PBEsol+SOC": {"lengths_scaled_by": 0.994, "ballistic_conductance_along": {"[100]": {"in_quanta_of_2e2_over_h_per_nm_of_width": 10.2, "per_area_of_the_cross_section_per_fOhm_m2": 0.467, "the_bulk's_per_fOhm_m2": 0.0333, "over_the_bulk's": 14.0, "quanta_with_the_chemical_potential_shifted_by_eV": {"-0.2": 10.5, "-0.1": 11.0, "+0.1": 8.61, "+0.2": 6.79}, "conductivity_over_the_bulk's_if_all_states_had_one_lifetime": 11.9}, "[010]": {"in_quanta_of_2e2_over_h_per_nm_of_width": 7.91, "per_area_of_the_cross_section_per_fOhm_m2": 0.361, "the_bulk's_per_fOhm_m2": 0.0333, "over_the_bulk's": 10.8, "quanta_with_the_chemical_potential_shifted_by_eV": {"-0.2": 9.25, "-0.1": 8.64, "+0.1": 6.92, "+0.2": 5.42}, "conductivity_over_the_bulk's_if_all_states_had_one_lifetime": 8.28}}, "density_of_states_at_the_chemical_potential_per_eV_and_atom_of_the_conductor": 0.48, "the_bulk's_density_of_states": 0.0335}}, "agreement_on_the_conductance_per_area": {"[100]": {"range_across_methods_as_percent_of_their_mean": 45, "it_is": "above the bulk's in every method"}, "[010]": {"range_across_methods_as_percent_of_their_mean": 31, "it_is": "above the bulk's in every method"}}, "inside_the_film": {"about": "In r²SCAN. The shares of the conductance along [100] weigh each state by its projections on the atoms' spheres, which favour d orbitals.", "layers": 12, "spacings_of_the_top_layers_in_the_bulk_and_here_A": [[0.949, 0.765], [1.901, 1.933], [0.949, 0.957]], "percent_of_the_conductance_by_layer_from_the_top": [["Ta", 31.4], ["P", 1.3], ["Ta", 14.8], ["P", 0.9], ["Ta", 10.2], ["P", 1.0], ["Ta", 7.7], ["P", 1.5], ["Ta", 8.9], ["P", 1.9], ["Ta", 12.6], ["P", 7.9]]}, "structure_in_r²SCAN": {"repeat_A": [[3.3248, 0.0, 0.0], [0.0, 3.3248, 0.0]], "currents'_directions": {"[100]": [1.0, 0.0, 0.0], "[010]": [0.0, -1.0, 0.0]}, "atoms_A": [["P", 0.0, 1.662, 7.473], ["Ta", 1.662, 0.0, 8.435], ["P", 1.662, 1.662, 10.346], ["Ta", 0.0, 0.0, 11.313], ["P", 1.662, 0.0, 13.213], ["Ta", 0.0, 1.662, 14.169], ["P", 0.0, 0.0, 16.067], ["Ta", 1.662, 1.662, 17.02], ["P", 0.0, 1.662, 18.915], ["Ta", 1.662, 0.0, 19.872], ["P", 1.662, 1.662, 21.806], ["Ta", 0.0, 0.0, 22.571]], "their_moments_muB": [0.0, 0.0, 0.0, 0.0, 0.0, 0.0, 0.0, 0.03, 0.0, 0.02, -0.03, 0.67]}, "notes_on_the_results": {"doubts": ["It has moments in r²SCAN, unlike the bulk in these runs. r²SCAN tends to overestimate a metal's moments, so they may be too large or spurious.", "The methods differ by over half on the largest moment, which is part of their spread."]}, "run_times": ["r²SCAN relaxation of a bulk crystal, in VASP, 2 runs (4 atoms): 54 to 181 s each on 16 vCPUs (AMD EPYC, Intel Xeon).", "r²SCAN bands of a bulk crystal, in VASP (4 atoms): 4,726 s on 32 vCPUs (Intel Xeon).", "PBEsol relaxation of a bulk crystal, in VASP, 2 runs (4 atoms): 17 to 97 s each on 16 vCPUs (AMD EPYC).", "PBEsol bands of a bulk crystal, in VASP (4 atoms): 1,688 s on 32 vCPUs (Intel Xeon).", "RPBE relaxation of a bulk crystal, in VASP, 2 runs (4 atoms): 16 to 93 s each on 16 vCPUs (AMD EPYC, Intel Xeon).", "RPBE bands of a bulk crystal, in VASP (4 atoms): 1,651 s on 32 vCPUs (Intel Xeon).", "PBEsol bands with spin–orbit coupling of a bulk crystal, in VASP (4 atoms): 15,539 s on 32 vCPUs (Intel Xeon).", "PBEsol relaxation of a film, in VASP, 2 runs (12 atoms): 438 to 496 s each on 16 vCPUs (AMD EPYC, Intel Xeon).", "r²SCAN relaxation of a film, in VASP, 2 runs (12 atoms): 1,608 to 1,626 s each on 16 vCPUs (AMD EPYC).", "r²SCAN single point of a film, in VASP, 3 runs (12 atoms): 1,411 to 3,415 s each on 16 vCPUs (AMD EPYC, Intel Xeon).", "r²SCAN bands of a film, in VASP (12 atoms): 6,155 s on 16 vCPUs (Intel Xeon).", "r²SCAN single point of a bulk crystal, in VASP (4 atoms): 94 s on 16 vCPUs (AMD EPYC).", "PBEsol bands of a film, in VASP (12 atoms): 2,349 s on 16 vCPUs (AMD EPYC).", "PBEsol single point of a film, in VASP (12 atoms): 1,732 s on 16 vCPUs (AMD EPYC).", "PBEsol single point of a bulk crystal, in VASP (4 atoms): 56 s on 16 vCPUs (Intel Xeon).", "RPBE bands of a film, in VASP (12 atoms): 2,919 s on 16 vCPUs (AMD EPYC).", "RPBE single point of a film, in VASP (12 atoms): 820 s on 16 vCPUs (AMD EPYC).", "RPBE single point of a bulk crystal, in VASP (4 atoms): 102 s on 16 vCPUs (AMD EPYC).", "PBEsol bands with spin–orbit coupling of a film, in VASP (12 atoms): 3,862 s on 16 vCPUs (Intel Xeon)."]}